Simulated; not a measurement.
{"material": "PdIn on GaAs(110)", "family": "semiconductors under one contact", "design": {"semiconductor": "GaAs", "face": "(110)", "contact": "PdIn"}, "name": "PdIn on GaAs(110)", "semiconductor": "GaAs", "semiconductor_face": "(110)", "contact": "PdIn", "contact_structure": "CsCl type", "contact_space_group": "Pm-3m", "spin": "none, so any magnetic order is left out", "terminating_element": null, "segregated_element": null, "method": "Periodic cells of alternating semiconductor and contact, each with two interfaces and its own orientation of the contact, which takes the strain. The learned potential PET-MAD chose each cell's endings and arrangement. Our DFT code then relaxed all but the semiconductor's middle in r²SCAN (PAW, 480 eV). A barrier joins r²SCAN's Fermi level to the bulk's HSE06 band edges through the electrostatic potential in that middle, with spin–orbit coupling in the valence edge. It and the interface energy are means of the cell's two interfaces. The interface energy is against the bulk semiconductor and the strained contact, whose strain energy is the learned potential's, at the chemical potentials given, which are in the middle of any range that is left free, and against the pure element for any added atoms. That with no reservoir has each cell at the potentials that favour it least, of those that the two crystals allow. A relaxation has settled once its forces are under 0.12 eV/Å and the next step promises under 0.03 eV, or once they are under 0.35 eV/Å and two steps have gained under 0.03 eV.", "check_against_measurements": {"summary": "The calculated electron barriers were compared with 84 published values, for cleanly laid metals and a few silicides on 16 semiconductors, and their difference between two semiconductors under one contact was 0.42 eV off (root mean square), or 0.38 eV without two partly finished cases. Diamond, SiC, GaN and ZnO were then set aside, as their barriers had been 0.6 to 1.2 eV off in separate checks of changing the contact, and on the other eleven it was 0.30 eV off, against 0.58 eV for predicting none, with barriers that were 0.16 eV too low on average, and nearly 0.4 eV on ZnS, ZnTe and CdTe. The difference between two contacts on one III–V crystal was worse than predicting none, and so was that between two nitrides or other such compounds on Si or Ge. On Ge, counting a later comparison, six of the seven contacts that were calculated under 0.35 eV measure 0.49 to 0.60. The ordered alloys, InAs, GaSb, AlSb, AlP, BP, BAs, BeTe, CdSe, the polar faces of CdS, compound contacts on any of these but Si and Ge, hole barriers, interface energies and the effect of changing the face are unchecked.", "properties": {"electron barrier": {"bar": "missed, with an error in a change of 0.42 eV, against a bar of 0.40 and 1.50 for predicting no change, once two partly finished cases are counted", "least_change_taken_as_resolved": "0.45 eV"}}, "failed": {"a barrier's change between two contacts on one III–V crystal": "an error in a change of 0.22 eV, against a bar of 0.40 and 0.17 for predicting no change", "a barrier's change between two nitrides or other such compounds on Si or Ge": "an error in a change of 0.36 eV, against a bar of 0.40 and 0.26 for predicting no change"}}, "notes": ["arsenic's chemical potential is against its layers as r²SCAN relaxed them, which lie much further apart than in grey arsenic", "every interface is clean and at 0 K; the search lets the outer 3 to 4 Å of each crystal mix, which for a reactive metal can take up most or all of the contact, as that may be only 11 Å thick", "the search is short and can miss the lowest arrangement, and the barriers have no image lowering or band bending", "the k-mesh is shifted to leave out the zone's centre, so states at a band's very edge aren't sampled; a negative barrier means that the Fermi level lies in the band, and its size is rough", "VASP supplied the band edges' small steps from the k-mesh to the true extrema, and the spin–orbit shift"], "electron_barrier_eV": 0.71, "hole_barrier_eV": 0.51, "hse06_band_gap_eV": 1.23, "interface_energy_J_per_m2": 0.91, "interface_energy_with_no_reservoir_J_per_m2": 1.11, "values_are": "means over the cells", "cells_without_a_result": 0, "barrier_standard_error_eV": 0.08, "barrier_standard_error_is": "from the 0.14 eV by which such a contact's cells usually scatter", "chemical_potentials_against_the_elements_eV": {"Ga": -0.45, "As": -0.45, "Pd": -0.57, "In": -0.57}, "cells": [{"contact_face": "(110)", "contact_strains_percent": [0.2, 0.2], "area_angstrom2": 45.5, "formula": "As26Ga26In18Pd18", "electron_barrier_eV": 0.65, "hole_barrier_eV": 0.58, "interface_energy_J_per_m2": 0.91, "k_mesh": [6, 4, 1], "largest_force_eV_per_angstrom": 0.097, "relaxation_settled": true, "thickest_mixed_layer_angstrom": 0.0, "contact_atoms": 36, "contact_atoms_over_3.6_angstrom_from_the_semiconductors": 24, "structure_from_the_learned_potential": {"lattice_angstrom": [[0.0, 5.671, 0.0], [-8.019, 0.0, 0.0], [3.986, -0.036, 40.279]], "species": ["In", "In", "In", "Pd", "Pd", "Pd", "Pd", "Pd", "Pd", "In", "In", "In", "Ga", "As", "As", "Ga", "As", "As", "Ga", "Ga", "Ga", "Ga", "As", "As", "Ga", "As", "Ga", "As", "Ga", "As", "Ga", "As", "Ga", "As", "Ga", "As", "Ga", "As", "Ga", "As", "Ga", "As", "Ga", "As", "Ga", "As", "Ga", "As", "Ga", "As", "Ga", "As", "As", "As", "Ga", "Ga", "Ga", "Ga", "As", "As", "Ga", "As", "As", "Ga", "In", "In", "In", "Pd", "Pd", "Pd", "Pd", "Pd", "Pd", "In", "In", "In", "Pd", "Pd", "Pd", "In", "In", "In", "Pd", "Pd", "Pd", "In", "In", "In"], "cartesian_positions_angstrom": [[-7.072, 0.479, -16.717], [-4.37, 2.461, -16.714], [-1.756, 4.2, -16.691], [-7.123, 3.296, -16.67], [-1.745, 1.311, -16.585], [-4.312, 5.36, -16.491], [-5.71, 1.62, -14.456], [-0.462, 5.138, -14.431], [-2.948, 3.199, -14.356], [-5.804, 4.44, -14.413], [-0.345, 2.218, -14.327], [-3.111, 0.482, -14.028], [-6.039, 2.613, -12.145], [-7.992, 4.303, -12.067], [-4.054, 4.323, -12.039], [-2.018, 2.948, -11.927], [-2.004, 1.403, -10.045], [-6.008, 1.417, -10.014], [-8.004, 5.677, -10.036], [-4.012, 5.688, -9.982], [-1.996, 2.821, -8.024], [-6.02, 2.848, -8.009], [-0.005, 4.256, -8.031], [-4.0, 4.238, -8.014], [-4.01, 0.0, -6.015], [-6.015, 1.418, -6.015], [0.0, 0.0, -6.015], [-2.005, 1.418, -6.015], [-2.005, 2.835, -4.01], [-4.01, 4.253, -4.01], [-6.015, 2.835, -4.01], [0.0, 4.253, -4.01], [0.0, 0.0, -2.005], [-2.005, 1.418, -2.005], [-4.01, 0.0, -2.005], [-6.015, 1.418, -2.005], [-6.015, 2.835, 0.0], [0.0, 4.253, 0.0], [-2.005, 2.835, 0.0], [-4.01, 4.253, 0.0], [-4.01, 0.0, 2.005], [-6.015, 1.418, 2.005], [0.0, 0.0, 2.005], [-2.005, 1.418, 2.005], [-2.005, 2.835, 4.01], [-4.01, 4.253, 4.01], [-6.015, 2.835, 4.01], [0.0, 4.253, 4.01], [0.0, 0.0, 6.015], [-2.005, 1.418, 6.015], [-4.01, 0.0, 6.015], [-6.015, 1.418, 6.015], [-4.005, 4.239, 8.012], [-0.011, 4.254, 8.03], [-6.024, 2.85, 8.008], [-2.002, 2.82, 8.024], [-4.019, 5.686, 9.981], [-8.015, 5.676, 10.034], [-6.017, 1.414, 10.012], [-2.013, 1.403, 10.047], [-2.028, 2.952, 11.926], [-4.07, 4.316, 12.035], [-8.001, 4.303, 12.068], [-6.053, 2.605, 12.144], [-3.145, 0.466, 14.027], [-0.376, 2.197, 14.325], [-5.842, 4.427, 14.41], [-2.973, 3.179, 14.347], [-0.501, 5.117, 14.43], [-5.737, 1.613, 14.451], [-4.346, 5.332, 16.49], [-1.779, 1.274, 16.577], [-7.145, 3.278, 16.67], [-1.785, 4.168, 16.691], [-4.396, 2.435, 16.711], [-7.103, 0.459, 16.712], [-0.405, 5.122, 19.018], [-5.761, 1.426, 19.022], [-3.076, 3.274, 19.098], [-0.445, 2.296, 18.939], [-5.731, 4.262, 18.92], [-3.093, 0.436, 18.952], [-7.084, 3.276, 21.179], [-4.413, 5.12, 21.256], [-1.751, 1.418, 21.249], [-7.099, 0.436, 21.324], [-4.453, 2.293, 21.337], [-1.72, 4.256, 21.359]]}, "structure_relaxed_in_r2scan": {"lattice_angstrom": [[0.0, 5.671, 0.0], [-8.019, 0.0, 0.0], [3.98, -0.038, 40.355]], "species": ["In", "In", "In", "Pd", "Pd", "Pd", "Pd", "Pd", "Pd", "In", "In", "In", "Ga", "As", "As", "Ga", "As", "As", "Ga", "Ga", "Ga", "Ga", "As", "As", "Ga", "As", "Ga", "As", "Ga", "As", "Ga", "As", "Ga", "As", "Ga", "As", "Ga", "As", "Ga", "As", "Ga", "As", "Ga", "As", "Ga", "As", "Ga", "As", "Ga", "As", "Ga", "As", "As", "As", "Ga", "Ga", "Ga", "Ga", "As", "As", "Ga", "As", "As", "Ga", "In", "In", "In", "Pd", "Pd", "Pd", "Pd", "Pd", "Pd", "In", "In", "In", "Pd", "Pd", "Pd", "In", "In", "In", "Pd", "Pd", "Pd", "In", "In", "In"], "cartesian_positions_angstrom": [[-7.074, 0.452, -16.71], [-4.347, 2.516, -16.705], [-1.765, 4.192, -16.662], [-7.139, 3.267, -16.778], [-1.704, 1.288, -16.676], [-4.336, 5.44, -16.573], [-5.714, 1.623, -14.482], [-0.418, 5.084, -14.444], [-2.94, 3.088, -14.396], [-5.751, 4.427, -14.425], [-0.349, 2.188, -14.322], [-3.075, 0.406, -14.033], [-6.074, 2.642, -12.13], [-8.019, 4.308, -12.015], [-4.054, 4.311, -12.008], [-2.019, 2.903, -11.94], [-2.007, 1.411, -10.004], [-6.008, 1.427, -9.997], [-8.005, 5.696, -10.013], [-4.014, 5.697, -9.974], [-2.0, 2.843, -8.016], [-6.018, 2.86, -8.009], [-0.005, 4.262, -8.016], [-4.005, 4.248, -8.002], [-4.01, 0.0, -6.015], [-6.015, 1.418, -6.015], [0.0, 0.0, -6.015], [-2.005, 1.418, -6.015], [-2.005, 2.835, -4.01], [-4.01, 4.253, -4.01], [-6.015, 2.835, -4.01], [0.0, 4.253, -4.01], [0.0, 0.0, -2.005], [-2.005, 1.418, -2.005], [-4.01, 0.0, -2.005], [-6.015, 1.418, -2.005], [-6.015, 2.835, 0.0], [0.0, 4.253, 0.0], [-2.005, 2.835, 0.0], [-4.01, 4.253, 0.0], [-4.01, 0.0, 2.005], [-6.015, 1.418, 2.005], [0.0, 0.0, 2.005], [-2.005, 1.418, 2.005], [-2.005, 2.835, 4.01], [-4.01, 4.253, 4.01], [-6.015, 2.835, 4.01], [0.0, 4.253, 4.01], [0.0, 0.0, 6.015], [-2.005, 1.418, 6.015], [-4.01, 0.0, 6.015], [-6.015, 1.418, 6.015], [-4.008, 4.248, 8.0], [-0.008, 4.262, 8.014], [-6.02, 2.86, 8.007], [-2.002, 2.843, 8.014], [-4.016, 5.696, 9.972], [-8.009, 5.697, 10.01], [-6.011, 1.425, 9.993], [-2.01, 1.411, 10.001], [-2.022, 2.902, 11.935], [-4.06, 4.305, 12.0], [-8.025, 4.31, 12.008], [-6.087, 2.639, 12.122], [-3.111, 0.384, 14.029], [-0.384, 2.165, 14.304], [-5.787, 4.405, 14.415], [-2.976, 3.065, 14.378], [-0.449, 5.068, 14.438], [-5.746, 1.606, 14.468], [-4.375, 5.411, 16.563], [-1.744, 1.253, 16.654], [-7.174, 3.239, 16.762], [-1.798, 4.158, 16.645], [-4.379, 2.489, 16.688], [-7.11, 0.427, 16.695], [-0.438, 5.045, 18.95], [-5.744, 1.487, 18.894], [-3.064, 3.287, 19.089], [-0.453, 2.255, 19.017], [-5.719, 4.298, 18.962], [-3.09, 0.435, 19.026], [-7.071, 3.294, 21.24], [-4.445, 5.051, 21.383], [-1.74, 1.483, 21.439], [-7.102, 0.437, 21.31], [-4.464, 2.257, 21.317], [-1.708, 4.292, 21.372]]}}, {"contact_face": "(100)", "contact_strains_percent": [6.3, 0.2], "area_angstrom2": 68.2, "formula": "As45Ga45In30Pd26", "electron_barrier_eV": 0.76, "hole_barrier_eV": 0.47, "interface_energy_J_per_m2": 0.88, "k_mesh": [4, 4, 1], "largest_force_eV_per_angstrom": 0.053, "relaxation_settled": true, "thickest_mixed_layer_angstrom": 0.0, "contact_atoms": 56, "contact_atoms_over_3.6_angstrom_from_the_semiconductors": 42, "structure_from_the_learned_potential": {"lattice_angstrom": [[4.01, 5.671, 0.0], [-8.019, 5.671, 0.0], [-2.688, 1.898, 45.723]], "species": ["In", "In", "In", "In", "In", "In", "Pd", "Pd", "Pd", "Pd", "Pd", "Pd", "In", "In", "In", "In", "In", "In", "Pd", "As", "As", "As", "Ga", "Ga", "Ga", "Ga", "Ga", "Ga", "As", "As", "As", "As", "As", "As", "Ga", "Ga", "Ga", "Ga", "Ga", "Ga", "As", "As", "As", "Ga", "As", "Ga", "As", "Ga", "As", "Ga", "As", "Ga", "As", "Ga", "As", "Ga", "As", "Ga", "As", "Ga", "As", "Ga", "As", "Ga", "As", "Ga", "As", "Ga", "As", "Ga", "As", "Ga", "As", "Ga", "As", "Ga", "As", "Ga", "As", "Ga", "As", "Ga", "As", "Ga", "As", "As", "As", "As", "Ga", "Ga", "Ga", "Ga", "Ga", "Ga", "As", "As", "As", "As", "As", "As", "Ga", "Ga", "Ga", "Ga", "Ga", "Ga", "As", "As", "As", "Pd", "In", "In", "In", "In", "In", "In", "Pd", "Pd", "Pd", "Pd", "Pd", "Pd", "In", "In", "In", "In", "In", "In", "Pd", "Pd", "Pd", "Pd", "Pd", "Pd", "In", "In", "In", "In", "In", "In", "Pd", "Pd", "Pd", "Pd", "Pd", "Pd"], "cartesian_positions_angstrom": [[-7.191, 5.939, -19.796], [-2.457, 6.863, -19.805], [-4.441, 4.09, -19.747], [-1.778, 2.143, -19.742], [0.132, 5.012, -19.714], [-5.128, 8.801, -19.687], [-2.671, 9.239, -18.334], [-4.869, 6.438, -18.228], [-0.09, 7.452, -18.166], [2.354, 5.461, -18.164], [-2.165, 4.489, -18.128], [0.558, 2.618, -18.124], [-2.476, 6.927, -16.774], [-7.243, 5.867, -16.77], [-1.828, 2.164, -16.592], [0.132, 4.884, -16.542], [-5.281, 8.677, -16.438], [-4.379, 4.136, -16.427], [-2.882, 9.292, -15.361], [-5.954, 7.214, -14.113], [-2.11, 7.077, -14.045], [2.081, 7.075, -14.047], [-4.116, 5.562, -14.052], [0.005, 5.737, -14.06], [-3.901, 11.31, -13.998], [-1.966, 2.859, -12.066], [-6.004, 8.537, -12.056], [-2.024, 8.487, -12.001], [0.015, 4.299, -12.067], [-4.023, 4.203, -12.033], [-3.986, 9.935, -11.988], [-6.004, 7.108, -10.046], [2.014, 7.108, -10.047], [-2.014, 7.055, -10.018], [-4.024, 5.646, -10.034], [0.014, 5.676, -10.032], [-4.001, 11.373, -9.998], [-2.008, 8.498, -8.022], [-2.003, 2.842, -8.026], [-6.007, 8.508, -8.024], [0.009, 4.256, -8.026], [-4.017, 4.247, -8.018], [-4.004, 9.928, -8.015], [-4.01, 5.671, -6.015], [-2.005, 7.088, -6.015], [0.0, 0.0, -6.015], [-6.015, 7.088, -6.015], [0.0, 5.671, -6.015], [-2.005, 1.418, -6.015], [-2.005, 8.506, -4.01], [-4.01, 4.253, -4.01], [2.005, 2.835, -4.01], [-4.01, 9.924, -4.01], [-2.005, 2.835, -4.01], [0.0, 4.253, -4.01], [-4.01, 5.671, -2.005], [-2.005, 7.088, -2.005], [0.0, 0.0, -2.005], [-6.015, 7.088, -2.005], [0.0, 5.671, -2.005], [-2.005, 1.418, -2.005], [-2.005, 8.506, 0.0], [-4.01, 4.253, 0.0], [2.005, 2.835, 0.0], [-4.01, 9.924, 0.0], [-2.005, 2.835, 0.0], [0.0, 4.253, 0.0], [-4.01, 5.671, 2.005], [-2.005, 7.088, 2.005], [0.0, 0.0, 2.005], [-6.015, 7.088, 2.005], [0.0, 5.671, 2.005], [-2.005, 1.418, 2.005], [-2.005, 8.506, 4.01], [-4.01, 4.253, 4.01], [2.005, 2.835, 4.01], [-4.01, 9.924, 4.01], [-2.005, 2.835, 4.01], [0.0, 4.253, 4.01], [-4.01, 5.671, 6.015], [-2.005, 7.088, 6.015], [0.0, 0.0, 6.015], [-6.015, 7.088, 6.015], [0.0, 5.671, 6.015], [-2.005, 1.418, 6.015], [-4.009, 9.926, 8.013], [-4.021, 4.244, 8.016], [0.005, 4.252, 8.022], [-6.01, 8.505, 8.025], [-2.008, 2.84, 8.026], [-2.012, 8.496, 8.023], [-4.01, 11.371, 9.994], [0.006, 5.672, 10.03], [-4.031, 5.644, 10.034], [-2.022, 7.051, 10.019], [2.004, 7.105, 10.046], [-6.011, 7.103, 10.047], [-3.998, 9.933, 11.983], [-4.034, 4.204, 12.036], [0.003, 4.298, 12.067], [-2.035, 8.488, 11.999], [-6.016, 8.535, 12.055], [-1.977, 2.857, 12.064], [-3.91, 11.305, 13.992], [-0.01, 5.741, 14.053], [-4.128, 5.566, 14.053], [-2.122, 7.079, 14.042], [2.071, 7.07, 14.046], [-5.968, 7.218, 14.116], [-2.893, 9.296, 15.359], [-4.385, 4.133, 16.417], [-5.284, 8.68, 16.441], [0.118, 4.883, 16.531], [-1.824, 2.147, 16.592], [-2.478, 6.921, 16.774], [-7.249, 5.877, 16.768], [0.557, 2.64, 18.134], [-2.175, 4.47, 18.122], [2.345, 5.441, 18.162], [-0.093, 7.474, 18.16], [-4.883, 6.454, 18.231], [-2.694, 9.239, 18.327], [-5.134, 8.804, 19.7], [0.116, 5.026, 19.704], [-4.452, 4.097, 19.731], [-1.79, 2.138, 19.739], [-2.481, 6.867, 19.8], [-7.216, 5.951, 19.789], [-2.154, 4.485, 21.306], [0.554, 2.701, 21.272], [-4.852, 6.426, 21.33], [-0.123, 7.4, 21.309], [2.45, 5.43, 21.31], [-2.785, 9.268, 21.328], [-2.502, 6.892, 22.866], [0.164, 5.017, 22.86], [-5.144, 8.778, 22.843], [-4.466, 4.054, 22.868], [-1.818, 2.162, 22.859], [-7.195, 5.972, 22.855], [-2.114, 4.571, 24.454], [0.514, 2.683, 24.382], [-4.84, 6.382, 24.404], [-0.212, 7.328, 24.422], [2.516, 5.463, 24.388], [-2.781, 9.295, 24.395]]}, "structure_relaxed_in_r2scan": {"lattice_angstrom": [[4.01, 5.671, 0.0], [-8.019, 5.671, 0.0], [-2.684, 1.898, 45.634]], "species": ["In", "In", "In", "In", "In", "In", "Pd", "Pd", "Pd", "Pd", "Pd", "Pd", "In", "In", "In", "In", "In", "In", "Pd", "As", "As", "As", "Ga", "Ga", "Ga", "Ga", "Ga", "Ga", "As", "As", "As", "As", "As", "As", "Ga", "Ga", "Ga", "Ga", "Ga", "Ga", "As", "As", "As", "Ga", "As", "Ga", "As", "Ga", "As", "Ga", "As", "Ga", "As", "Ga", "As", "Ga", "As", "Ga", "As", "Ga", "As", "Ga", "As", "Ga", "As", "Ga", "As", "Ga", "As", "Ga", "As", "Ga", "As", "Ga", "As", "Ga", "As", "Ga", "As", "Ga", "As", "Ga", "As", "Ga", "As", "As", "As", "As", "Ga", "Ga", "Ga", "Ga", "Ga", "Ga", "As", "As", "As", "As", "As", "As", "Ga", "Ga", "Ga", "Ga", "Ga", "Ga", "As", "As", "As", "Pd", "In", "In", "In", "In", "In", "In", "Pd", "Pd", "Pd", "Pd", "Pd", "Pd", "In", "In", "In", "In", "In", "In", "Pd", "Pd", "Pd", "Pd", "Pd", "Pd", "In", "In", "In", "In", "In", "In", "Pd", "Pd", "Pd", "Pd", "Pd", "Pd"], "cartesian_positions_angstrom": [[-7.18, 5.923, -19.756], [-2.453, 6.85, -19.768], [-4.473, 4.103, -19.692], [-1.792, 2.156, -19.714], [0.138, 5.001, -19.66], [-5.153, 8.824, -19.67], [-2.737, 9.185, -18.31], [-4.828, 6.497, -18.217], [-0.096, 7.451, -18.207], [2.417, 5.498, -18.192], [-2.185, 4.502, -18.141], [0.537, 2.54, -18.133], [-2.427, 6.901, -16.752], [-7.218, 5.839, -16.76], [-1.834, 2.195, -16.599], [0.146, 4.881, -16.59], [-5.3, 8.655, -16.42], [-4.39, 4.153, -16.456], [-2.885, 9.278, -15.313], [-5.945, 7.215, -14.07], [-2.115, 7.03, -14.019], [2.086, 7.077, -14.051], [-4.126, 5.533, -14.053], [0.017, 5.719, -14.095], [-3.899, 11.33, -13.999], [-1.958, 2.857, -12.062], [-6.007, 8.558, -12.032], [-2.027, 8.482, -12.003], [0.014, 4.306, -12.066], [-4.022, 4.189, -12.015], [-3.984, 9.945, -11.983], [-6.0, 7.111, -10.037], [2.013, 7.111, -10.044], [-2.014, 7.055, -10.016], [-4.024, 5.645, -10.03], [0.015, 5.676, -10.034], [-4.001, 11.378, -9.996], [-2.008, 8.497, -8.022], [-2.001, 2.84, -8.024], [-6.007, 8.507, -8.02], [0.009, 4.258, -8.025], [-4.015, 4.248, -8.016], [-4.003, 9.93, -8.015], [-4.01, 5.671, -6.015], [-2.005, 7.088, -6.015], [0.0, 0.0, -6.015], [-6.015, 7.088, -6.015], [0.0, 5.671, -6.015], [-2.005, 1.418, -6.015], [-2.005, 8.506, -4.01], [-4.01, 4.253, -4.01], [2.005, 2.835, -4.01], [-4.01, 9.924, -4.01], [-2.005, 2.835, -4.01], [0.0, 4.253, -4.01], [-4.01, 5.671, -2.005], [-2.005, 7.088, -2.005], [0.0, 0.0, -2.005], [-6.015, 7.088, -2.005], [0.0, 5.671, -2.005], [-2.005, 1.418, -2.005], [-2.005, 8.506, 0.0], [-4.01, 4.253, 0.0], [2.005, 2.835, 0.0], [-4.01, 9.924, 0.0], [-2.005, 2.835, 0.0], [0.0, 4.253, 0.0], [-4.01, 5.671, 2.005], [-2.005, 7.088, 2.005], [0.0, 0.0, 2.005], [-6.015, 7.088, 2.005], [0.0, 5.671, 2.005], [-2.005, 1.418, 2.005], [-2.005, 8.506, 4.01], [-4.01, 4.253, 4.01], [2.005, 2.835, 4.01], [-4.01, 9.924, 4.01], [-2.005, 2.835, 4.01], [0.0, 4.253, 4.01], [-4.01, 5.671, 6.015], [-2.005, 7.088, 6.015], [0.0, 0.0, 6.015], [-6.015, 7.088, 6.015], [0.0, 5.671, 6.015], [-2.005, 1.418, 6.015], [-4.005, 9.933, 8.017], [-4.018, 4.25, 8.018], [0.006, 4.259, 8.026], [-6.009, 8.509, 8.021], [-2.004, 2.84, 8.025], [-2.011, 8.498, 8.022], [-4.003, 11.382, 10.0], [0.009, 5.677, 10.037], [-4.029, 5.647, 10.035], [-2.019, 7.058, 10.016], [2.008, 7.112, 10.045], [-6.003, 7.118, 10.04], [-3.984, 9.958, 11.992], [-4.03, 4.193, 12.023], [0.005, 4.307, 12.07], [-2.035, 8.485, 12.002], [-6.006, 8.57, 12.035], [-1.967, 2.856, 12.066], [-3.896, 11.334, 14.024], [0.003, 5.723, 14.097], [-4.135, 5.547, 14.056], [-2.125, 7.042, 14.023], [2.077, 7.072, 14.052], [-5.949, 7.231, 14.074], [-2.89, 9.264, 15.344], [-4.401, 4.155, 16.468], [-5.327, 8.65, 16.438], [0.134, 4.881, 16.593], [-1.837, 2.186, 16.6], [-2.425, 6.909, 16.772], [-7.249, 5.822, 16.784], [0.516, 2.527, 18.136], [-2.197, 4.498, 18.137], [2.391, 5.487, 18.2], [-0.101, 7.451, 18.204], [-4.84, 6.491, 18.252], [-2.752, 9.196, 18.366], [-5.167, 8.819, 19.692], [0.125, 5.003, 19.674], [-4.46, 4.091, 19.711], [-1.807, 2.156, 19.732], [-2.472, 6.842, 19.79], [-7.203, 5.927, 19.783], [-2.144, 4.498, 21.294], [0.541, 2.664, 21.234], [-4.852, 6.437, 21.31], [-0.142, 7.39, 21.304], [2.453, 5.45, 21.298], [-2.794, 9.232, 21.336], [-2.511, 6.874, 22.859], [0.169, 5.006, 22.822], [-5.163, 8.777, 22.811], [-4.468, 4.067, 22.82], [-1.815, 2.159, 22.833], [-7.201, 5.98, 22.83], [-2.126, 4.54, 24.417], [0.505, 2.692, 24.364], [-4.845, 6.385, 24.374], [-0.207, 7.348, 24.346], [2.527, 5.453, 24.362], [-2.794, 9.299, 24.341]]}}, {"contact_face": "(111)", "contact_strains_percent": [0.2, -1.8], "area_angstrom2": 90.9, "formula": "As52Ga54In30Pd35", "electron_barrier_eV": 0.73, "hole_barrier_eV": 0.49, "interface_energy_J_per_m2": 0.93, "k_mesh": [4, 2, 1], "largest_force_eV_per_angstrom": 0.108, "relaxation_settled": true, "thickest_mixed_layer_angstrom": 1.3, "contact_atoms": 65, "contact_atoms_over_3.6_angstrom_from_the_semiconductors": 39, "structure_from_the_learned_potential": {"lattice_angstrom": [[-8.019, 0.0, 0.0], [-4.01, -11.341, 0.0], [-3.809, -2.693, 39.041]], "species": ["In", "In", "In", "In", "In", "Pd", "Pd", "Pd", "Pd", "Pd", "In", "In", "In", "In", "In", "Pd", "Pd", "Pd", "Pd", "Ga", "Ga", "Ga", "As", "As", "Ga", "Ga", "As", "As", "As", "As", "As", "As", "Ga", "Ga", "Ga", "Ga", "Ga", "Ga", "Ga", "Ga", "As", "As", "As", "As", "Ga", "As", "Ga", "As", "Ga", "As", "Ga", "As", "Ga", "As", "Ga", "As", "Ga", "As", "Ga", "As", "Ga", "As", "Ga", "As", "Ga", "As", "Ga", "As", "Ga", "As", "Ga", "As", "Ga", "As", "Ga", "As", "Ga", "As", "Ga", "As", "Ga", "As", "Ga", "As", "Ga", "As", "Ga", "As", "Ga", "As", "Ga", "As", "Ga", "As", "Ga", "As", "Ga", "As", "Ga", "As", "As", "As", "As", "As", "Ga", "Ga", "Ga", "Ga", "Ga", "Ga", "Ga", "As", "Ga", "As", "As", "As", "Ga", "As", "As", "As", "As", "Pd", "Ga", "Ga", "Pd", "Ga", "Ga", "Pd", "Pd", "Pd", "Pd", "In", "In", "In", "In", "In", "Pd", "Pd", "Pd", "Pd", "Pd", "In", "In", "In", "In", "In", "Pd", "Pd", "Pd", "Pd", "Pd", "In", "In", "In", "In", "In", "Pd", "Pd", "Pd", "Pd", "Pd", "In", "In", "In", "In", "In", "Pd", "Pd", "Pd", "Pd", "Pd"], "cartesian_positions_angstrom": [[-8.258, -1.372, -16.597], [-8.324, -10.308, -16.552], [-4.075, -8.226, -16.525], [-8.217, -5.883, -16.513], [-4.207, -3.598, -16.497], [-5.59, -1.275, -15.83], [-5.483, -10.408, -15.721], [-5.565, -6.004, -15.659], [-1.66, -3.569, -15.246], [-9.575, -8.076, -15.203], [-6.917, -3.374, -14.752], [-2.83, -1.125, -14.649], [-6.897, -8.268, -14.577], [-2.965, -5.887, -14.4], [-7.333, 0.22, -14.09], [-8.724, -10.494, -13.885], [-8.2, -5.585, -13.805], [-4.164, -8.55, -13.779], [-4.15, -3.34, -13.672], [-5.749, -5.357, -13.144], [-1.657, -3.508, -12.65], [-9.915, -8.77, -12.488], [-4.196, -0.989, -12.248], [-8.109, -1.513, -12.134], [-5.972, -2.681, -11.936], [-6.039, -8.488, -11.876], [-4.182, -6.841, -11.937], [-8.122, -7.099, -11.9], [-10.083, -9.905, -10.162], [-1.962, -4.189, -10.155], [-5.993, -4.221, -9.993], [-5.987, -9.989, -9.998], [-8.002, -0.1, -10.086], [-4.042, 0.047, -10.002], [-8.032, -5.645, -9.925], [-3.934, -5.569, -9.848], [-10.033, -8.56, -8.076], [-1.995, -2.827, -8.061], [-6.012, -8.514, -8.018], [-6.024, -2.816, -7.988], [-4.014, -1.418, -8.033], [-8.018, -1.415, -8.018], [-8.028, -7.119, -7.989], [-3.995, -7.11, -7.981], [-8.019, -5.671, -6.015], [-10.024, -9.924, -6.015], [-4.01, -5.671, -6.015], [-6.015, -9.924, -6.015], [-4.01, 0.0, -6.015], [-6.015, -4.253, -6.015], [0.0, 0.0, -6.015], [-2.005, -4.253, -6.015], [-6.015, -2.835, -4.01], [-8.019, -7.088, -4.01], [-2.005, -2.835, -4.01], [-4.01, -7.088, -4.01], [-6.015, -8.506, -4.01], [-4.01, -1.418, -4.01], [-10.024, -8.506, -4.01], [-8.019, -1.418, -4.01], [-4.01, 0.0, -2.005], [-6.015, -4.253, -2.005], [0.0, 0.0, -2.005], [-2.005, -4.253, -2.005], [-4.01, -5.671, -2.005], [-6.015, -9.924, -2.005], [-8.019, -5.671, -2.005], [-10.024, -9.924, -2.005], [-6.015, -8.506, 0.0], [-4.01, -1.418, 0.0], [-10.024, -8.506, 0.0], [-8.019, -1.418, 0.0], [-2.005, -2.835, 0.0], [-4.01, -7.088, 0.0], [-6.015, -2.835, 0.0], [-8.019, -7.088, 0.0], [-4.01, -5.671, 2.005], [-6.015, -9.924, 2.005], [-8.019, -5.671, 2.005], [-10.024, -9.924, 2.005], [0.0, 0.0, 2.005], [-2.005, -4.253, 2.005], [-4.01, 0.0, 2.005], [-6.015, -4.253, 2.005], [-2.005, -2.835, 4.01], [-4.01, -7.088, 4.01], [-6.015, -2.835, 4.01], [-8.019, -7.088, 4.01], [-10.024, -8.506, 4.01], [-8.019, -1.418, 4.01], [-6.015, -8.506, 4.01], [-4.01, -1.418, 4.01], [0.0, 0.0, 6.015], [-2.005, -4.253, 6.015], [-4.01, 0.0, 6.015], [-6.015, -4.253, 6.015], [-8.019, -5.671, 6.015], [-10.024, -9.924, 6.015], [-4.01, -5.671, 6.015], [-6.015, -9.924, 6.015], [-4.021, -7.071, 7.999], [-3.996, -1.456, 7.99], [-8.038, -1.448, 8.005], [-8.013, -7.071, 8.031], [-10.034, -8.479, 8.003], [-1.997, -2.866, 8.035], [-6.007, -8.505, 8.055], [-6.028, -2.855, 8.06], [-3.921, 0.09, 9.859], [-4.056, -5.585, 9.934], [-8.127, -0.077, 10.023], [-10.066, -10.065, 9.893], [-7.978, -5.64, 10.033], [-2.008, -4.234, 10.106], [-5.971, -9.83, 10.138], [-6.013, -4.128, 10.208], [-10.101, -8.672, 11.837], [-4.006, -7.132, 11.905], [-8.03, -7.246, 11.938], [-3.841, -0.947, 12.059], [-8.076, -1.42, 12.116], [-5.852, -2.431, 12.128], [-2.25, -2.85, 12.175], [-6.245, -8.915, 12.596], [-10.244, -11.025, 13.036], [-6.434, -4.402, 13.269], [-2.455, -5.899, 13.342], [-3.958, -8.76, 13.937], [-7.462, -10.779, 13.932], [-3.902, -3.889, 13.988], [-8.039, -6.075, 14.08], [-0.855, 0.033, 14.319], [-9.257, -8.755, 14.673], [-5.101, -6.338, 14.859], [-5.263, -1.597, 14.747], [-9.208, -3.733, 14.796], [-6.572, -8.513, 15.307], [-6.562, -4.033, 15.824], [-2.448, -6.493, 15.824], [-2.572, -1.663, 15.843], [-10.65, -10.805, 15.964], [-4.061, -8.631, 16.752], [-7.772, -10.717, 16.7], [-7.937, -1.725, 16.786], [-3.866, -4.075, 16.748], [-7.837, -6.414, 16.783], [-5.226, -10.868, 17.961], [-9.306, -8.628, 17.704], [-5.256, -6.287, 17.878], [-9.209, -4.092, 17.613], [-5.208, -1.732, 17.512], [-6.603, -8.581, 18.708], [-2.579, -6.339, 18.626], [-6.611, -3.983, 18.665], [-2.622, -1.824, 18.609], [-10.576, -10.857, 18.708], [-8.021, -1.719, 19.687], [-7.889, -10.863, 19.59], [-3.955, -8.566, 19.676], [-7.911, -6.318, 19.621], [-4.001, -4.1, 19.641], [-5.308, -10.812, 20.729], [-9.263, -8.6, 20.56], [-5.33, -6.319, 20.716], [-9.312, -4.064, 20.461], [-5.331, -1.769, 20.492], [-6.727, -3.969, 21.538], [-2.706, -1.854, 21.352], [-10.592, -10.848, 21.527], [-6.673, -8.56, 21.696], [-2.585, -6.338, 21.407]]}, "structure_relaxed_in_r2scan": {"lattice_angstrom": [[-8.019, 0.0, 0.0], [-4.01, -11.341, 0.0], [-3.874, -2.673, 39.072]], "species": ["In", "In", "In", "In", "In", "Pd", "Pd", "Pd", "Pd", "Pd", "In", "In", "In", "In", "In", "Pd", "Pd", "Pd", "Pd", "Ga", "Ga", "Ga", "As", "As", "Ga", "Ga", "As", "As", "As", "As", "As", "As", "Ga", "Ga", "Ga", "Ga", "Ga", "Ga", "Ga", "Ga", "As", "As", "As", "As", "Ga", "As", "Ga", "As", "Ga", "As", "Ga", "As", "Ga", "As", "Ga", "As", "Ga", "As", "Ga", "As", "Ga", "As", "Ga", "As", "Ga", "As", "Ga", "As", "Ga", "As", "Ga", "As", "Ga", "As", "Ga", "As", "Ga", "As", "Ga", "As", "Ga", "As", "Ga", "As", "Ga", "As", "Ga", "As", "Ga", "As", "Ga", "As", "Ga", "As", "Ga", "As", "Ga", "As", "Ga", "As", "As", "As", "As", "As", "Ga", "Ga", "Ga", "Ga", "Ga", "Ga", "Ga", "As", "Ga", "As", "As", "As", "Ga", "As", "As", "As", "As", "Pd", "Ga", "Ga", "Pd", "Ga", "Ga", "Pd", "Pd", "Pd", "Pd", "In", "In", "In", "In", "In", "Pd", "Pd", "Pd", "Pd", "Pd", "In", "In", "In", "In", "In", "Pd", "Pd", "Pd", "Pd", "Pd", "In", "In", "In", "In", "In", "Pd", "Pd", "Pd", "Pd", "Pd", "In", "In", "In", "In", "In", "Pd", "Pd", "Pd", "Pd", "Pd"], "cartesian_positions_angstrom": [[-8.211, -1.359, -16.588], [-8.253, -10.328, -16.593], [-4.081, -8.244, -16.555], [-8.134, -5.842, -16.5], [-4.188, -3.616, -16.5], [-5.576, -1.273, -15.865], [-5.507, -10.374, -15.717], [-5.506, -6.032, -15.723], [-1.648, -3.578, -15.32], [-9.558, -8.091, -15.485], [-6.879, -3.369, -14.77], [-2.812, -1.104, -14.612], [-6.932, -8.235, -14.594], [-2.906, -5.907, -14.382], [-7.339, 0.238, -14.089], [-8.738, -10.437, -13.915], [-8.193, -5.542, -13.783], [-4.158, -8.541, -13.78], [-4.098, -3.315, -13.637], [-5.704, -5.352, -13.238], [-1.632, -3.495, -12.67], [-9.959, -8.839, -12.38], [-4.257, -0.97, -12.266], [-8.107, -1.506, -12.116], [-5.986, -2.716, -11.949], [-6.082, -8.472, -11.882], [-4.238, -6.831, -11.93], [-8.184, -7.126, -11.905], [-10.103, -9.93, -10.094], [-1.973, -4.165, -10.154], [-6.014, -4.228, -9.982], [-6.004, -9.993, -10.007], [-8.024, -0.112, -10.068], [-4.052, 0.025, -10.004], [-8.054, -5.649, -9.945], [-3.942, -5.554, -9.845], [-10.032, -8.546, -8.055], [-2.0, -2.836, -8.056], [-6.017, -8.513, -8.03], [-6.032, -2.812, -7.987], [-4.015, -1.424, -8.027], [-8.033, -1.419, -8.004], [-8.032, -7.11, -7.993], [-4.002, -7.109, -7.985], [-8.019, -5.671, -6.015], [-10.024, -9.924, -6.015], [-4.01, -5.671, -6.015], [-6.015, -9.924, -6.015], [-4.01, 0.0, -6.015], [-6.015, -4.253, -6.015], [0.0, 0.0, -6.015], [-2.005, -4.253, -6.015], [-6.015, -2.835, -4.01], [-8.019, -7.088, -4.01], [-2.005, -2.835, -4.01], [-4.01, -7.088, -4.01], [-6.015, -8.506, -4.01], [-4.01, -1.418, -4.01], [-10.024, -8.506, -4.01], [-8.019, -1.418, -4.01], [-4.01, 0.0, -2.005], [-6.015, -4.253, -2.005], [0.0, 0.0, -2.005], [-2.005, -4.253, -2.005], [-4.01, -5.671, -2.005], [-6.015, -9.924, -2.005], [-8.019, -5.671, -2.005], [-10.024, -9.924, -2.005], [-6.015, -8.506, 0.0], [-4.01, -1.418, 0.0], [-10.024, -8.506, 0.0], [-8.019, -1.418, 0.0], [-2.005, -2.835, 0.0], [-4.01, -7.088, 0.0], [-6.015, -2.835, 0.0], [-8.019, -7.088, 0.0], [-4.01, -5.671, 2.005], [-6.015, -9.924, 2.005], [-8.019, -5.671, 2.005], [-10.024, -9.924, 2.005], [0.0, 0.0, 2.005], [-2.005, -4.253, 2.005], [-4.01, 0.0, 2.005], [-6.015, -4.253, 2.005], [-2.005, -2.835, 4.01], [-4.01, -7.088, 4.01], [-6.015, -2.835, 4.01], [-8.019, -7.088, 4.01], [-10.024, -8.506, 4.01], [-8.019, -1.418, 4.01], [-6.015, -8.506, 4.01], [-4.01, -1.418, 4.01], [0.0, 0.0, 6.015], [-2.005, -4.253, 6.015], [-4.01, 0.0, 6.015], [-6.015, -4.253, 6.015], [-8.019, -5.671, 6.015], [-10.024, -9.924, 6.015], [-4.01, -5.671, 6.015], [-6.015, -9.924, 6.015], [-4.005, -7.087, 7.997], [-3.982, -1.476, 7.985], [-8.019, -1.466, 7.996], [-7.999, -7.076, 8.024], [-10.011, -8.497, 8.019], [-1.982, -2.88, 8.033], [-6.001, -8.506, 8.037], [-6.012, -2.863, 8.063], [-3.897, -0.002, 9.906], [-4.038, -5.59, 9.926], [-8.09, -0.115, 10.024], [-10.024, -10.114, 9.888], [-7.941, -5.654, 10.038], [-1.976, -4.262, 10.091], [-5.944, -9.882, 10.068], [-5.982, -4.125, 10.211], [-9.973, -8.66, 11.794], [-3.878, -7.17, 11.869], [-7.934, -7.256, 11.934], [-3.746, -1.061, 12.112], [-8.082, -1.389, 12.144], [-5.854, -2.353, 12.1], [-2.11, -2.854, 12.152], [-6.181, -8.976, 12.452], [-10.272, -10.885, 13.061], [-6.496, -4.304, 13.271], [-2.485, -5.864, 13.384], [-4.043, -8.713, 13.951], [-7.464, -10.7, 13.916], [-3.981, -3.867, 13.976], [-8.031, -6.055, 14.074], [-0.896, 0.078, 14.308], [-9.245, -8.7, 14.674], [-5.174, -6.348, 14.848], [-5.264, -1.535, 14.726], [-9.25, -3.708, 14.765], [-6.606, -8.515, 15.651], [-6.584, -4.009, 15.824], [-2.505, -6.491, 15.84], [-2.586, -1.656, 15.887], [-10.678, -10.768, 15.946], [-4.035, -8.596, 16.786], [-7.871, -10.74, 16.7], [-7.965, -1.698, 16.737], [-3.883, -4.062, 16.736], [-7.92, -6.332, 16.767], [-5.292, -10.822, 17.889], [-9.298, -8.595, 17.746], [-5.321, -6.263, 17.844], [-9.258, -4.001, 17.66], [-5.288, -1.768, 17.516], [-6.605, -8.556, 18.692], [-2.638, -6.318, 18.618], [-6.61, -3.979, 18.688], [-2.664, -1.798, 18.637], [-10.612, -10.826, 18.682], [-8.005, -1.71, 19.621], [-7.93, -10.854, 19.565], [-3.972, -8.564, 19.77], [-7.966, -6.295, 19.522], [-3.988, -4.081, 19.698], [-5.341, -10.793, 20.687], [-9.232, -8.569, 20.576], [-5.376, -6.315, 20.728], [-9.284, -4.042, 20.47], [-5.35, -1.765, 20.519], [-6.709, -3.998, 21.662], [-2.69, -1.809, 21.383], [-10.629, -10.843, 21.469], [-6.631, -8.571, 21.836], [-2.58, -6.301, 21.368]]}}], "notes_on_the_results": {"notes": ["the search could add or remove atoms at the chemical potentials given, as if from a reservoir, and the interface energy includes what that gained; had the two crystals been their only source, with pure elements left over, the same cells would give 1.11 J/m², or less if those elements reacted in turn", "the calculated gap is 0.2 to 0.4 eV narrower than the measured one"]}, "run_times": ["structure search with the learned potential PET-MAD, 3 runs (88 to 171 atoms): 369 to 637 s each on 16 vCPUs (AMD EPYC).", "r²SCAN relaxation in our DFT code, 3 runs (88 to 171 atoms): 77 to 384 s each on 16 vCPUs (AMD EPYC).", "r²SCAN single point in our DFT code (88 atoms): 798 s on 16 vCPUs (Intel Xeon).", "r²SCAN single point in our DFT code, 2 runs (146 to 171 atoms): 171 to 190 s each on 60 vCPUs (AMD EPYC)."]}